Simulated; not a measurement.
{"formula": "Rb2TiBr5Cl", "space_group": "I4mm", "property": "electric field gradients and quadrupole couplings", "method": {"name": "r²SCAN+rVV10", "program": "dft", "known_error": "In our tests on 74 crystals, 83 quadrupole couplings of various elements lay typically 10% from the measured ones, and within 25% four times in five, though small ones can be far off."}, "notes": ["The gradients are for atoms at rest. Vzz is the tensor's principal value of largest size. A coupling is the size of eQVzz/h, for the isotope's tabulated quadrupole moment Q (Stone, IAEA, INDC(NDS)-0833, 2021). A site's number counts its element's sites in the structure's order.", "The remaining notes are on the crystal's structure and ground state.", "The gap of a halide in r²SCAN+rVV10 is typically 25 to 35% too narrow, by our tests."], "structure": {"cell": {"a": 7.327, "c": 10.229}, "sites": [["Rb", "4b", 0, 0.5, 0], ["Ti", "2a", 0, 0, 0.2468], ["Br", "2a", 0, 0, 0.4924], ["Br", "8c", 0.2428, 0.2428, 0.25], ["Cl", "2a", 0, 0, 0.0191]], "relaxed_in": "r²SCAN+rVV10", "starting_structure": "a calculated one from the Alexandria database"}, "values": {"sites": {"Rb": {"Vzz_1e21_V_per_m2": 0.57, "asymmetry": 0.08, "isotope": "87Rb", "quadrupole_coupling_size_MHz": 1.85, "highest_NQR_line_MHz": 0.926}, "Ti": {"Vzz_1e21_V_per_m2": -1.25, "asymmetry": 0.0, "isotope": "49Ti", "quadrupole_coupling_size_MHz": 7.48, "highest_NQR_line_MHz": 1.6}, "Br1": {"Vzz_1e21_V_per_m2": 17.5, "asymmetry": 0.0, "isotope": "79Br", "quadrupole_coupling_size_MHz": 131, "highest_NQR_line_MHz": 65.3}, "Br2": {"Vzz_1e21_V_per_m2": 17.7, "asymmetry": 0.05, "isotope": "79Br", "quadrupole_coupling_size_MHz": 132, "highest_NQR_line_MHz": 66.3}, "Cl": {"Vzz_1e21_V_per_m2": 7.0, "asymmetry": 0.0, "Vzz_axis": "along c (towards a neighbouring Ti)", "isotope": "35Cl", "quadrupole_coupling_size_MHz": 13.8, "highest_NQR_line_MHz": 6.91}}}, "ground_state": {"method": "r²SCAN+rVV10", "program": "dft", "energy_above_hull_meV_per_atom": 2, "magnetic_order": "none"}, "notes_on_the_results": {"notes": ["By Löwdin's projections, Cl's p orbital along the axis of Vzz holds 1.73 electrons, and the two across it 1.87 each on average. These counts move charge from anions to cations, so they compare only between sites with like neighbours, and to about 0.03 electron. In our tests an imbalance of under 0.2 electron followed the gradient poorly."]}, "run_times": {"this_property": ["r²SCAN+rVV10 single point with electric field gradients (9 atoms, 5×5×5 k-mesh): 23 s on 4 vCPUs (Intel Xeon).", "r²SCAN+rVV10 single point (9 atoms, 5×5×5 k-mesh): 41 s on 4 vCPUs (Intel Xeon).", "Together these used 4.3 vCPU-minutes."]}}